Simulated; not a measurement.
{"formula": "LiMgInMo3O12", "space_group": "P-1", "property": "spin–orbit splittings at the band edges", "method": {"name": "r²SCAN with spin–orbit coupling", "program": "dft", "known_error": "In our tests on 11 semiconductors with no atom heavier than tellurium, r²SCAN's split-off energies were typically 5% under the measured ones (in Carrier and Wei, arXiv:cond-mat/0403409), while its gaps are usually too narrow, and its spin splittings have had only one test against measurement (Sakano et al., arXiv:1205.3005)."}, "notes": ["The bands, and so the gap, were made self-consistent with spin–orbit coupling, with no atom moved.", "The crystal has an inversion, which with time reversal keeps every level twofold, so no band's spins are split.", "Coordinates of k are in the reciprocal axes of the conventional cell.", "The remaining notes are on the crystal's structure and ground state.", "In a wide-gap oxide of Ti, V, Nb, Ta, Mo or W, the gap in r²SCAN is typically 0 to 15% below the measured edge of absorption, by our tests."], "structure": {"cell": {"a": 6.988, "b": 8.45, "c": 9.759, "alpha": 96.18, "beta": 106.52, "gamma": 101.67}, "sites": [["Li", "2i", 0.0411, 0.1075, 0.3004], ["Mg", "2i", 0.4609, 0.3058, 0.5061], ["In", "2i", 0.2459, 0.6979, 0.9045], ["Mo", "2i", 0.017, 0.2995, 0.617], ["Mo", "2i", 0.3018, 0.3973, 0.1659], ["Mo", "2i", 0.4943, 0.0072, 0.2486], ["O", "2i", 0.002, 0.1244, 0.695], ["O", "2i", 0.0582, 0.2667, 0.1469], ["O", "2i", 0.1492, 0.2804, 0.4863], ["O", "2i", 0.1506, 0.4762, 0.7565], ["O", "2i", 0.2353, 0.6873, 0.4689], ["O", "2i", 0.2492, 0.5629, 0.0814], ["O", "2i", 0.267, 0.8755, 0.7614], ["O", "2i", 0.3393, 0.9051, 0.074], ["O", "2i", 0.3623, 0.1406, 0.3163], ["O", "2i", 0.4397, 0.2971, 0.0734], ["O", "2i", 0.4448, 0.4752, 0.351], ["O", "2i", 0.4568, 0.136, 0.6398]], "relaxed_in": "r²SCAN", "starting_structure": "a calculated one from the Materials Project"}, "values": {"r²SCAN_gap_without_the_coupling_eV": 3.73, "r²SCAN_gap_with_the_coupling_eV": 3.73, "valence_top_at": "Γ", "conduction_bottom_at": "zone-boundary point k = (0, 0, 0.5)", "valence_spin_splitting_meV": 0, "valence_spin_splitting_coefficient_α_eV_Å": 0, "conduction_spin_splitting_meV": 0, "conduction_spin_splitting_coefficient_α_eV_Å": 0}, "ground_state": {"method": "r²SCAN", "program": "dft", "energy_above_hull_meV_per_atom": 0, "magnetic_order": "none"}, "notes_on_the_results": {"notes": ["Without the coupling, neither edge is a threefold level that lies clear of the other bands, so no split-off energy is given."]}, "run_times": {"this_property": ["r²SCAN+SOC single point with band energies (36 atoms, 24 k-points, with a search for the band edges over many further k-points): 36 s on 16 vCPUs (AMD EPYC)."]}}